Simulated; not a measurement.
{"formula": "V(CO3)2", "space_group": "P-1", "property": "one free layer's structure and bands, and the energy to peel it off the crystal", "method": {"name": "r²SCAN+U+rVV10 (U = 1 eV on V), with HSE06 for the gap that is marked so", "program": "dft", "known_error": "Layers with moments or a Hubbard U are all but untested against measurement, and in our tests of r²SCAN+rVV10 on others its exfoliation energies lay within the wide scatter of measurements for three crystals and 35% under the one measurement for a fourth, the gaps of 11 monolayers were on average a fifth narrower than tunnelling spectra give on a substrate (which itself narrows them), and the ionisation energies of three dichalcogenides were within 0.15 eV of the usual values on a substrate, so that with the narrow gaps their affinities came out 0.4 to 0.6 eV too large, while wide-gap BN's ionisation energy was 1.5 eV too small. Those tests were all without HSE06."}, "notes": ["The gap is called direct or indirect in the zone of the layer's magnetic cell.", "Here k is in the reciprocal vectors of the layer's cell.", "The layer's gap and levels depend on the Hubbard U, and on the program: in our tests on three such layers, two programs' gaps differed by 0.03 to 0.5 eV.", "The layer's values leave out spin–orbit coupling.", "The free layer keeps the order of spins that it has within the crystal, and no other was tried.", "The shortest contact between the crystal's layers is O–O.", "The layer was relaxed with about 14 Å of vacuum between its images, keeping its symmetry, and wasn't tested for distortions or unstable vibrations. Its cell is converged to about 0.3% by its stress, with any steps made between relaxations in fixed cells.", "The space group and the ground state are the bulk crystal's, as are the sizes of the errors in the later notes, though their warnings about the method hold for the layer too.", "The remaining notes are on the crystal's structure and ground state.", "r²SCAN+U+rVV10 can choose the wrong magnetic order, or give one to a crystal that really has none.", "A U can give moments to a compound with one d electron that really has none, as it does the metal SrVO₃, and VO₂, whose ions really pair.", "With a U, an order of the d orbitals can distort a crystal far more than it really does."], "caution": "Some of these results are doubtful; see the notes after them.", "structure": {"free_layer": {"layer_group_in_its_standard_setting": "p-1", "cell": {"a": 4.653, "b": 8.196, "gamma": 91.32}, "columns": ["element", "x", "y", "height_Å", "moment_within_its_sphere_μB"], "atoms": [["V", 0.0, 0.0, 0.0, 0.82], ["V", 0.5, 0.5, 0.0, -0.82], ["C", 0.4973, 0.8272, -1.081, 0.0], ["C", 0.9973, 0.3271, -1.081, 0.0], ["C", 0.0027, 0.6728, 1.081, 0.0], ["C", 0.5027, 0.1729, 1.081, 0.0], ["O", 0.0976, 0.1833, -1.143, 0.0], ["O", 0.5976, 0.6833, -1.143, 0.0], ["O", 0.2308, 0.8514, -1.098, 0.0], ["O", 0.7308, 0.3514, -1.098, 0.0], ["O", 0.1784, 0.4502, -1.05, 0.03], ["O", 0.6784, 0.9503, -1.05, -0.03], ["O", 0.3216, 0.0498, 1.05, -0.03], ["O", 0.8216, 0.5497, 1.05, 0.03], ["O", 0.2692, 0.6486, 1.098, 0.0], ["O", 0.7692, 0.1486, 1.098, 0.0], ["O", 0.4024, 0.3167, 1.143, 0.0], ["O", 0.9024, 0.8167, 1.143, 0.0]], "relaxed_in": "r²SCAN+U+rVV10 (U = 1 eV on V)"}, "bulk_crystal": {"cell": {"a": 4.624, "b": 4.646, "c": 4.807, "alpha": 89.81, "beta": 89.73, "gamma": 61.4}, "sites": [["V", "1a", 0, 0, 0], ["C", "2i", 0.3282, 0.3448, 0.2269], ["O", "2i", 0.0784, 0.6317, 0.2357], ["O", "2i", 0.2758, 0.0936, 0.2209], ["O", "2i", 0.3812, 0.6981, 0.7712]], "relaxed_in": "r²SCAN+U+rVV10 (U = 1 eV on V)", "starting_structure": "a calculated one from the Materials Project"}}, "values": {"exfoliation_energy_meV_per_Å2": 20.7, "exfoliation_energy_meV_per_atom": 43, "layer_band_gap_eV": 1.19, "layer_gap_is_direct": false, "layer_least_direct_gap_eV": 1.37, "layer_valence_top_at": "a point near k = (0.3, −0.23)", "layer_conduction_bottom_at": "Γ", "layer_band_gap_hse06_eV": 2.76, "layer_ionisation_energy_eV": 7.34, "layer_electron_affinity_eV": 6.15, "layer_magnetic_order": "antiferromagnetic", "layer_thickness_between_outermost_nuclei_Å": 2.29, "layer_strain_when_freed_percent": {"least": 0.4, "greatest": 0.7}, "layer_spacing_in_the_crystal_Å": 4.81, "shortest_contact_between_layers_Å": 3.02}, "ground_state": {"method": "r²SCAN+U+rVV10", "program": "dft", "energy_above_hull_meV_per_atom": 68, "magnetic_order": "antiferromagnetic"}, "notes_on_the_results": {"notes": ["Where the edges lie is less sure than the gap, since other valleys may come close.", "In HSE06, by the DFT code, at the same positions and without spin–orbit coupling, the layer's gap is 2.76 eV. The crystal's gap in HSE06 is 2.67 eV.", "The cell given is the layer's magnetic one, with 2 times the area of its chemical cell.", "Another pattern of opposed spins may be lower in the crystal.", "Its electrons with a Hubbard U keep the orbitals that they fill in the crystal.", "The remaining notes are on the crystal's structure and ground state.", "The crystal's relaxation began in space group R-3 with 9 atoms in the primitive cell, and didn't keep that symmetry.", "Another structure of this formula, one from the Materials Project in space group P2_1/c, lies 22 meV per atom below the crystal.", "The pattern of the opposed spins is in doubt, since the order that was lowest in rougher runs seems to lack a change of structure by which the ground state gained."]}, "run_times": {"this_property": ["r²SCAN+U+rVV10 single point, 8 runs (18 atoms, spin-polarised): from 7 s (90 k-points) to 25 s (15 k-points, cell with vacuum) on 16 vCPUs (Intel Xeon), summing to 1.8 min.", "r²SCAN+U+rVV10 relaxation in a fixed cell, 5 runs (18 atoms, 15 k-points, spin-polarised, cell with vacuum): from 27 s to 2.4 min (both of those: 7 steps) on 16 vCPUs (Intel Xeon), summing to 4.5 min.", "r²SCAN+U+rVV10 single point with band energies, 3 runs (18 atoms, 15 k-points, spin-polarised, cell with vacuum): from 26 s (bands at 30 k-points) to 62 s (bands at 74 k-points) on 16 vCPUs, summing to 2.2 min.", "HSE06 single point with band energies (18 atoms, 18 k-points, bands at 5 k-points, spin-polarised, cell with vacuum): 35 s on 32 vCPUs (Intel Xeon).", "HSE06 single point with band energies (18 atoms, 50 k-points, bands at 6 k-points, spin-polarised): 38 s on 16 vCPUs (Intel Xeon).", "Together these used 2.8 vCPU-hours."]}}